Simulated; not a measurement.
{"what": "The passage of one Al atom through graphene with a six-atom hole (one ring) whose 6 rim atoms each carry one H.", "series": ["Metals through graphene with a six-atom hole (one ring) whose 6 rim atoms each carry one H (the metal changes)", "Al through openings in graphene (the opening changes)", "Al through sheets with a six-atom hole (one ring) whose 6 rim atoms each carry one H (the sheet changes)"], "method": "Plane-wave PAW DFT in our DFT code, with a smooth cutoff about 510 eV, Gaussian smearing of 0.05 eV, a dipole correction and a search for lower electronic states at each minimum and top. Structures, and every value that names no other method, are from r²SCAN+rVV10 on a shifted 2×2 k-mesh, at its own lattice constant. The values of HSE06+rVV10, rev-vdW-DF2, RPBE are single points at those structures, and not their own minima or saddles. HSE06's rVV10 has our DFT code's own fitted damping. RPBE has no dispersion. Each value under energies includes the change that r²SCAN+rVV10 gave on a shifted 4×4 k-mesh. The periodic cell is neutral, with one guest, and the sheet free-standing, with no substrate, metal film or field. Energies are static, with no zero-point or thermal terms, and with collinear spin and no spin–orbit coupling.", "search": "The learned potential PET-MAD-S 1.6 proposed the structures: it dropped the atom on up to ten spots of each face (or of one, where they're alike) and put it at 16 random places in the sheet, all within 3.4 Å of the defect's middle, and relaxed 6 ways through, of which 2 had their minima relaxed in DFT. The minima and tops given here were then relaxed in r²SCAN+rVV10, with every atom free and the cell fixed, the tops by a climbing elastic band. The atom was also dropped into the widest channel in r²SCAN+rVV10 itself. The path is the lowest over all those hops, which may be joined through copies by symmetry. Hops that looked far lower than the highest weren't climbed. No path was tried on which the atom stays behind in place of one of the sheet's, so a lower route may exist. The landings and the path were chosen on the coarser k-mesh. In choosing the deepest minimum, two more within 0.15 eV of the lowest were also compared on the finer one.", "lab_check": "The barriers are unchecked, as we found no measured one for a metal's passage through a known opening. Against related measurements, mostly on supported sheets or bulk crystals, r²SCAN+rVV10 missed two of our marks. Taking a top under the free atom's energy plus 0.3 eV as passable, it gave 4 of 5 reported outcomes (3 of them inferred with DFT's help), but not the only one that was blocked, Au at bilayer silica. For K on graphene it gave a binding 46% (0.46 eV) stronger, and a height just over 7% lower, than those on graphite, against marks of 25% and 7%. It met our marks on 6 bond lengths in graphene's holes (1.2% off on average; 4 are EXAFS fits of N-doped carbon powders) and on adatoms' sites and magnetism (5 of 6 right, but not Co's site).", "known_errors": "The search can miss a lower path or minimum. A second one, with other random starts and twice the effort, moved 5 of 58 random cases' barriers by over 0.1 eV: one down by 0.4 eV (53%), and four up by 8 to 14%. Another learned potential led DFT to a barrier over 0.1 eV lower in 2 of 27 (by 4 to 5%), and to such a deeper minimum in 1 of 28 (by 7% of its binding). Cells about twice as large moved 10 barriers by 0.05 eV on average (1.5% of their mean, but 45% of the smallest), and their binding energies by up to 7%, though the cases that depend most on the k-mesh weren't among them. In 4 cases VASP, on the same structures, differed by up to 0.02 eV in the barrier (at most 8%) and up to 0.13 eV in the binding energy (29% of that one).", "definitions": "A minimum counts if the guest has pulled none of the sheet's atoms from its place and lies within 4.2 Å of the defect's axis, or else only where no other was found. A landing is the lowest such one that an atom dropped from that side relaxed into, which can lie within the sheet, or at which the proposed paths stopped at over 0.5 Å from the middle on that side, if the way from there has the same top. A barrier is the path's top over that landing, so it leaves out the energy to get away again afterwards. The binding energy is the free atom's and the empty sheet's, less that of the deepest minimum that counts, which needn't lie on the path. A height is over the sheet's middle plane, as that lies about the atom. The solid metal is fcc Al.", "empty_sheet": {"cell": "C66H6", "unstrained_lattice_constant_A": 2.455, "faces_are_alike": true, "widest_straight_channel_radius_to_the_nuclei_A": 1.82, "buckling_A": 0.02, "cell_moment_muB": {"r²SCAN+rVV10": 0.0, "HSE06+rVV10": 0.0, "rev-vdW-DF2": 0.0, "RPBE": 0.0}, "work_function_of_the_upper_face_eV": 4.26, "about": "This is the lowest form that was found from starts near the plain cut. One whose atoms have hopped to other sites could be lower.", "largest_move_as_the_opening_relaxed_A": 0.13}, "free_atom_moment_muB": {"r²SCAN+rVV10": 1.0, "HSE06+rVV10": 1.0, "rev-vdW-DF2": 1.0, "RPBE": 1.0}, "energies": {"barrier_from_above_eV": {"r²SCAN+rVV10": 1.54, "HSE06+rVV10": 1.63, "rev-vdW-DF2": 1.69, "RPBE": 1.65}, "binding_energy_eV": {"r²SCAN+rVV10": 1.33, "HSE06+rVV10": 1.3, "rev-vdW-DF2": 1.31, "RPBE": 0.89}, "top_over_the_free_atom_eV": {"r²SCAN+rVV10": 0.21, "HSE06+rVV10": 0.33, "rev-vdW-DF2": 0.39, "RPBE": 0.76}, "deepest_minimum_over_the_solid_metal_eV": {"r²SCAN+rVV10": 2.4}, "top_over_the_solid_metal_eV": {"r²SCAN+rVV10": 3.95}, "deepest_minimum_over_an_adatom_on_the_perfect_sheet_eV": {"r²SCAN+rVV10": -0.26, "HSE06+rVV10": -0.17, "rev-vdW-DF2": -0.16, "RPBE": -0.24}, "top_over_an_adatom_on_the_perfect_sheet_eV": {"r²SCAN+rVV10": 1.29, "HSE06+rVV10": 1.47, "rev-vdW-DF2": 1.53, "RPBE": 1.41}}, "agreement": {"barrier_from_above": "The 4 functionals span 0.15 eV (10% of r²SCAN+rVV10's value), and agree on the sign.", "binding_energy": "The 4 functionals span 0.44 eV (33% of r²SCAN+rVV10's value), and agree on the sign.", "top_over_the_free_atom": "The 4 functionals span 0.55 eV (262% of r²SCAN+rVV10's value), and agree on the sign."}, "rates": {"about": "log₁₀ of the passages a second of an atom at the upper landing, by Arrhenius's law with an assumed, and not calculated, attempt frequency of 10¹³ per second. It leaves out getting away on the far side, and the atom's leaving by easier ways.", "at_100_C": {"r²SCAN+rVV10": -7.8, "HSE06+rVV10": -9.0, "rev-vdW-DF2": -9.8, "RPBE": -9.3, "spread_in_decades": 2.0}, "at_400_C": {"r²SCAN+rVV10": 1.5, "HSE06+rVV10": 0.8, "rev-vdW-DF2": 0.3, "RPBE": 0.6, "spread_in_decades": 1.1}}, "landing_from_above": {"height_A": 1.83, "nearest_neighbours_A": {"C": [2.35, 2.36, 2.39, 2.4]}, "guest_hirshfeld_moment_muB": 0.25, "guest_bader_charge_e": 0.81, "largest_move_of_a_sheet_atom_A": 0.66, "cell_moment_muB": {"r²SCAN+rVV10": 1.0, "HSE06+rVV10": 1.0, "rev-vdW-DF2": 0.0, "RPBE": 0.96}, "work_function_of_the_upper_face_eV": 4.1}, "top_of_the_path": {"height_A": 0.01, "nearest_neighbours_A": {"C": [1.97, 1.97]}, "guest_hirshfeld_moment_muB": 0.56, "guest_bader_charge_e": 1.53, "largest_move_of_a_sheet_atom_A": 1.67, "cell_moment_muB": {"r²SCAN+rVV10": 1.0, "HSE06+rVV10": 1.0, "rev-vdW-DF2": 1.0, "RPBE": 1.0}, "work_function_of_the_upper_face_eV": 4.07, "energy_of_bending_the_sheet_alone_eV": 3.56}, "path": {"about": "From above to below, in r²SCAN+rVV10, without the finer mesh. Energies count from the landing from above, and the images' include the smearing's entropy.", "steps": [{"minimum_eV": 0.0, "height_A": 1.83, "nearest_neighbours_A": {"C": [2.35, 2.36, 2.39, 2.4]}}, {"hop": "climbed", "top_eV": 1.57, "images_height_A": [1.83, 2.04, 1.68, 1.04, 0.01, -1.04, -1.84, -2.14, -1.83], "images_eV": [0.02, 0.1, 0.21, 1.41, 1.57, 1.4, 0.02, 0.17, 0.02], "images_cell_moment_muB": [1.0, 1.0, 1.0, 1.0, 1.0, 1.0, 1.0, 1.0, 1.0], "its_dips_relaxed": [{"minimum_eV": 0.02, "height_A": -1.84, "nearest_neighbours_A": {"C": [2.35, 2.38, 2.39, 2.4]}}]}, {"minimum_eV": 0.0, "height_A": -1.83, "nearest_neighbours_A": {"C": [2.35, 2.36, 2.39, 2.4]}}], "crosses_this_far_from_the_axis_A": 1.1}, "structures": {"about": "Cartesian positions in Å, from r²SCAN+rVV10, of the guest and of 24 of the sheet's atoms about its way.", "cell": [[14.728, 0.0, 0.0], [-7.364, 12.755, 0.0], [0.0, 0.0, 14.0]], "empty": ["C -1.22 3.55 0.00", "C 0.00 2.89 -0.01", "C 2.47 -2.83 0.00", "C 2.51 -1.45 0.00", "C 2.51 1.45 -0.01", "C 3.69 0.72 0.00", "C 1.22 3.55 -0.01", "C 2.47 2.83 -0.01", "C 3.69 -0.72 0.00", "C -3.69 0.72 0.00", "C -2.47 -2.83 0.01", "C -1.22 -3.55 0.01", "C -3.69 -0.72 0.00", "C -2.51 -1.45 0.01", "C -2.50 1.45 0.00", "C -2.47 2.83 0.00", "C 0.00 -2.89 0.01", "C 1.22 -3.55 0.00", "H -1.57 -0.91 0.01", "H -1.57 0.91 0.00", "H 0.00 1.82 -0.01", "H 1.57 0.91 -0.01", "H 1.57 -0.91 0.00", "H 0.00 -1.82 0.01"], "landing_from_above": ["Al -2.45 0.00 1.65", "C -1.22 3.56 -0.02", "C 0.00 2.89 0.03", "C 2.47 -2.83 0.10", "C 2.50 -1.45 0.15", "C 2.50 1.45 0.15", "C 3.69 0.72 0.14", "C 1.22 3.55 0.07", "C 2.47 2.83 0.11", "C 3.69 -0.72 0.13", "C -3.71 0.71 -0.25", "C -2.46 -2.84 -0.10", "C -1.22 -3.56 -0.04", "C -3.71 -0.71 -0.25", "C -2.47 -1.42 -0.22", "C -2.47 1.42 -0.22", "C -2.46 2.84 -0.09", "C 0.00 -2.89 0.01", "C 1.22 -3.55 0.06", "H -1.60 -0.95 -0.65", "H -1.60 0.96 -0.65", "H -0.01 1.81 0.06", "H 1.57 0.91 0.20", "H 1.57 -0.91 0.21", "H -0.01 -1.81 0.03"], "top_of_the_path": ["Al -1.10 0.00 0.00", "C -1.21 3.57 0.32", "C 0.02 2.93 0.45", "C 2.49 -2.84 -0.21", "C 2.51 -1.45 -0.14", "C 2.51 1.45 0.16", "C 3.69 0.72 0.07", "C 1.24 3.57 0.29", "C 2.49 2.84 0.22", "C 3.69 -0.72 -0.04", "C -3.71 0.68 0.12", "C -2.43 -2.85 -0.32", "C -1.21 -3.57 -0.33", "C -3.71 -0.68 -0.14", "C -2.43 -1.38 -0.44", "C -2.43 1.38 0.43", "C -2.43 2.85 0.31", "C 0.03 -2.93 -0.45", "C 1.24 -3.57 -0.28", "H -2.20 -1.13 -1.52", "H -2.20 1.14 1.50", "H 0.04 1.87 0.67", "H 1.58 0.92 0.16", "H 1.57 -0.92 -0.12", "H 0.05 -1.87 -0.69"]}, "run_times": ["relaxation with r²SCAN+rVV10 in our DFT code (2 atoms): 4 s on 8 vCPUs (AMD EPYC).", "starting structures, relaxed by the learned potential PET-MAD-S 1.6 (72 atoms): 65 s on 4 vCPUs (AMD EPYC).", "r²SCAN+rVV10 relaxations in our DFT code, with searches for lower electronic states, 10 runs (72 to 73 atoms): 57 to 397 s each on 16 vCPUs (AMD EPYC).", "a search for resting places and paths, by the learned potential PET-MAD-S 1.6 (73 atoms): 1,342 s on 8 vCPUs (Intel Xeon).", "r²SCAN+rVV10 climbing elastic band in our DFT code, with a search for lower electronic states at its top, 2 runs (73 atoms): 1,953 to 2,212 s each on 16 vCPUs (AMD EPYC).", "single points in our DFT code, with searches for lower electronic states, by r²SCAN+rVV10, rev-vdW-DF2, RPBE, 6 runs (1 to 73 atoms): 174 to 605 s each on 16 vCPUs (AMD EPYC).", "HSE06+rVV10 single point in our DFT code, started from r²SCAN+rVV10's, with searches for lower electronic states, 4 runs (1 to 73 atoms): 26 to 45 s each on one H200.", "single points in our DFT code, with searches for lower electronic states, by r²SCAN+rVV10 (72 atoms): 324 s on 16 vCPUs (AMD EPYC).", "r²SCAN+rVV10 relaxation of the solid metal in our DFT code (1 atoms): 8 s on 8 vCPUs (AMD EPYC)."]}